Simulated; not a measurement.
{"formula": "SnO", "space_group": "Pmn2_1", "property": "Mössbauer parameters", "of": {"nucleus": "119Sn"}, "method": {"name": "r²SCAN+rVV10", "program": "dft", "known_error": "In our tests its isomer shifts missed 27 measured ones by 0.12 mm/s on average, and its splittings were typically a quarter off, and too large for tin(II)."}, "notes": ["The parameters are for atoms at rest. The splitting has the sign of eQVzz, for the excited nucleus's tabulated quadrupole moment Q of −132 mb (Stone, IAEA, INDC(NDS)-0833, 2021).", "The isomer shift is against CaSnO₃ or SnO₂, from the density at the nucleus by a straight line that is fitted to measured shifts. How well it ranks similar crystals hasn't been tested.", "Spin–orbit coupling is left out, which can move the gradients at and beside Sn. In our tests it moved some heavy elements' by next to nothing, and Bi's in Bi₂Se₃ by over half.", "The remaining notes are on the crystal's structure and ground state.", "A real form can lie above another if it is made at high pressure or temperature. DFT can also misrank two forms, as r²SCAN puts rutile above anatase, and hcp Co above bcc.", "The gap in r²SCAN+rVV10 is typically 20 to 30% too narrow, by our tests."], "caution": "The crystal's structure or ground state is in some doubt; see the notes after the results.", "structure": {"cell": {"a": 3.303, "b": 5.757, "c": 4}, "sites": [["Sn", "2a", 0, 0.2295, 0], ["O", "2a", 0, 0.8935, 0.2154]], "relaxed_in": "r²SCAN+rVV10", "starting_structure": "a calculated one from the Materials Project"}, "values": {"sites": {"Sn": {"isomer_shift_mm_per_s": 2.75, "quadrupole_splitting_mm_per_s": 2.11, "Vzz_1e21_V_per_m2": -24.8, "asymmetry": 0.39, "Vzz_axis": "at 44° to its shortest bond (to O)"}}}, "ground_state": {"method": "r²SCAN+rVV10", "program": "dft", "energy_above_hull_meV_per_atom": 130, "magnetic_order": "none"}, "notes_on_the_results": {"notes": ["By Löwdin's projections, Sn's valence shell holds 1.59 s and 1.57 p electrons, of which the p orbital along the axis of Vzz holds 0.72 electrons, and the two across it 0.42 each on average. These counts move charge from anions to cations, so they compare only between sites with like neighbours, and to about 0.03 electron. They can explain a change of tens of percent in a gradient, but no smaller one. In a few test crystals an s electron was worth about +3.6 mm/s of shift, and a p electron −0.4.", "The remaining notes are on the crystal's structure and ground state.", "Another structure of this formula, a measured one (COD 1100021) in space group P4/nmm, lies 91 meV per atom below the crystal."]}, "run_times": {"this_property": ["r²SCAN+rVV10 single point with electric field gradients (4 atoms, 490 k-points): 5 s on 4 vCPUs (AMD EPYC).", "r²SCAN+rVV10 single point (4 atoms, 490 k-points): 6 s on 4 vCPUs (AMD EPYC).", "Together these used 44 vCPU-seconds."]}}